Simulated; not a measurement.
{"formula": "Ag7BiF12", "space_group": "R-3", "property": "magnetic moments under pressure", "method": {"name": "r²SCAN, from cells of slightly less and more volume with the shape and atoms relaxed, at 0 K", "program": "dft", "known_error": "In our tests of r²SCAN on three strongly magnetic metals, the net moment's fall with pressure was within 12% of the measured one in two of them, but three times too small in YFe₂, and in 29 crystals whose d ln m/d ln V was 1 or more, another meta-GGA found no magnetic order in half, and typically differed by a factor of two in the rest."}, "notes": ["The values leave out spin–orbit coupling.", "The remaining notes are on the crystal's structure and ground state.", "Without a U, r²SCAN can turn an insulating oxide or halide with moments into a metal.", "r²SCAN can give a metal moments that are too large, or that the real one lacks, and can choose the wrong order."], "caution": "Some of these results are doubtful; see the notes after them.", "structure": {"cell": {"a": 12.812, "c": 6.525}, "sites": [["Ag", "3a", 0, 0, 0], ["Ag", "18f", 0.0116, 0.4343, 0.7899], ["Bi", "3b", 0, 0, 0.5], ["F", "18f", 0.025, 0.8777, 0.7206], ["F", "18f", 0.0428, 0.6155, 0.8275]], "relaxed_in": "r²SCAN", "starting_structure": "a calculated one from the Alexandria database"}, "values": {"log_moment_slope_with_log_volume": -0.01, "hydrostatic_bulk_modulus_GPa": 35.5}, "ground_state": {"method": "r²SCAN", "program": "dft", "energy_above_hull_meV_per_atom": 99, "magnetic_order": "ferromagnetic"}, "notes_on_the_results": {"notes": ["With 2% less and more volume (steps of 0.02 in ln V), and the shape and atoms relaxed, in the same magnetic order, the pressure changes by +0.71 and −0.71 GPa, which is a bulk modulus of 35.5 GPa. Each 1% of volume changes a by 0.28% and c by 0.44%.", "The integral of the spin density's size, which is 0.11 μB per atom, changes by +0.02% when squeezed and by −0.01% when stretched, so d ln m/d ln V is −0.01. The net moment doesn't change.", "Its elastic constants didn't settle whether the structure is mechanically stable, and these results are for it with its symmetry kept.", "The remaining notes are on the crystal's structure and ground state.", "The ground state's Fermi level lies about 0.3 eV below a gap of about 1.9 eV, with 2 holes between them for every 20 atoms."]}, "run_times": {"this_property": ["r²SCAN relaxation in a fixed cell, 7 runs (20 atoms, 320 k-points, spin-polarised): from 50 s (5 steps) to 2.3 min (3 steps) on 16 vCPUs, summing to 11 min."]}}